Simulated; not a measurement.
{"formula": "Cr7(PO4)6", "space_group": "P-1", "property": "band gap", "method": {"name": "HSE06, without phonons or spin–orbit coupling", "program": "dft", "known_error": "In our tests on 44 magnetic insulators of 3d metals, HSE06 missed the measured gap, mostly an edge of absorption, by 0.7 eV on average, and was usually too wide."}, "notes": ["Whether the gap is direct is judged in the zone of the magnetic cell, which is twice as large as the crystal's primitive cell and folds its bands.", "The remaining notes are on the crystal's structure and ground state.", "r²SCAN+U can choose the wrong magnetic order, or give one to a crystal that really has none."], "structure": {"cell": {"a": 6.26, "b": 8.012, "c": 9.352, "alpha": 107.48, "beta": 107.96, "gamma": 100.75}, "sites": [["Cr", "1a", 0, 0, 0], ["Cr", "2i", 0.0472, 0.7094, 0.5259], ["Cr", "2i", 0.3024, 0.8322, 0.3209], ["Cr", "2i", 0.3781, 0.462, 0.1071], ["P", "2i", 0.0985, 0.5995, 0.8355], ["P", "2i", 0.2214, 0.1467, 0.7585], ["P", "2i", 0.3947, 0.243, 0.3627], ["O", "2i", 0.0052, 0.1788, 0.6427], ["O", "2i", 0.0785, 0.5487, 0.6561], ["O", "2i", 0.1151, 0.5275, 0.1596], ["O", "2i", 0.1272, 0.7975, 0.9168], ["O", "2i", 0.2039, 0.9466, 0.7014], ["O", "2i", 0.2198, 0.2126, 0.9312], ["O", "2i", 0.2515, 0.3008, 0.462], ["O", "2i", 0.2752, 0.0399, 0.241], ["O", "2i", 0.3193, 0.5474, 0.9215], ["O", "2i", 0.3609, 0.7341, 0.5084], ["O", "2i", 0.4371, 0.3613, 0.2692], ["O", "2i", 0.451, 0.2596, 0.7563]], "relaxed_in": "r²SCAN+U (U = 1 eV on Cr)", "starting_structure": "a calculated one from the Materials Project"}, "values": {"band_gap_eV": 2.15, "gap_type": "indirect, but nearly direct", "least_direct_gap_eV": 2.17, "sizes_of_the_largest_moments_within_atomic_spheres_μB": {"Cr": 3.14}}, "ground_state": {"method": "r²SCAN+U", "program": "dft", "energy_above_hull_meV_per_atom": 9, "band_gap_eV": 0.67, "magnetic_order": "antiferromagnetic"}, "run_times": {"this_property": ["HSE06 single point with band energies (74 atoms, 6 k-points, bands at 2 k-points, spin-polarised): 1.7 min on 32 vCPUs (AMD EPYC)."]}}